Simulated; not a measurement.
{"formula": "RhRuNbO6", "space_group": "P-31c", "property": "band gap", "method": {"name": "HSE06, without phonons or spin–orbit coupling", "program": "dft", "known_error": "In our one test on a magnet of a 4d or 5d metal HSE06's gap was about 2 eV wider than the measured one, and in 44 magnetic insulators of 3d metals it missed by 0.7 eV on average."}, "notes": ["The least direct gap is taken within one spin.", "HSE06's band edges were sought on its k-mesh, at points where the ground state's bands lie at or near their edges, and where its own levels pointed to a narrower gap. So a place that symmetry doesn't fix is usually taken from those bands, and is only rough.", "Coordinates of k are in the reciprocal axes of the conventional cell.", "The remaining notes are on the crystal's structure and ground state.", "Without a U, r²SCAN can turn an insulating oxide or halide with moments into a metal.", "r²SCAN can give a metal moments that are too large, or that the real one lacks, and can choose the wrong order."], "caution": "Some of these results are doubtful; see the notes after them.", "structure": {"cell": {"a": 4.965, "c": 9.029}, "sites": [["Rh", "2c", "1/3", "2/3", 0.25], ["Ru", "2b", 0, 0, 0], ["Nb", "2d", "2/3", "1/3", 0.25], ["O", "12i", 0.0095, 0.3307, 0.625]], "relaxed_in": "r²SCAN", "starting_structure": "a calculated one from the Alexandria database"}, "values": {"band_gap_eV": 0.9, "gap_type": "indirect", "valence_top_at": "near k = (0.42, −0.21, 0.4)", "conduction_bottom_at": "Γ", "least_direct_gap_eV": 1.3, "least_direct_gap_at": "near k = (0.27, −0.13, 0.33)"}, "ground_state": {"method": "r²SCAN", "program": "dft", "energy_above_hull_meV_per_atom": 66, "band_gap_eV": 0.0, "magnetic_order": "ferromagnetic"}, "notes_on_the_results": {"notes": ["Both edges belong to the minority spin.", "HSE06's state is the lower of two that were found with the d or f orbitals filled differently, by 25 meV per atom.", "HSE06 can hold up moments and open a false gap in a compound of a 4d or 5d metal that is really a metal, as many ruthenates and molybdates are.", "The structure was relaxed as a metal's, since r²SCAN leaves it no gap.", "The remaining notes are on the crystal's structure and ground state.", "The Ru ions lie on a symmetry axis and, by a rough count from the net moment, may have their d level partly filled. Uniform strains that split it led to no clearly lower state, but no run started from a Jahn–Teller distortion that alternates from ion to ion. So r²SCAN could have missed a gap that needs such a distortion, or an order of the orbitals or charges.", "The ground state leaves out spin–orbit coupling, which is strong on Ru, and can change or remove the moments, and with them the order and any gap."]}, "run_times": {"this_property": ["HSE06 single point with band energies (18 atoms, 75 k-points, bands at 13 k-points, spin-polarised): 6.2 min on 16 vCPUs (AMD EPYC).", "PBEsol+U single point, 6 runs (18 atoms, 18 k-points, spin-polarised): 10 to 55 s each on 4 vCPUs, summing to 3.5 min.", "PBEsol+U search for the lowest filling of the orbitals (18 atoms, 18 k-points, spin-polarised, light settings): 3.0 min on 4 vCPUs (AMD EPYC).", "PBEsol+U single point (18 atoms, 18 k-points, spin-polarised): 8 s on 4 vCPUs (AMD EPYC).", "HSE06 single point with band energies (18 atoms, 75 k-points, bands at 13 k-points, spin-polarised): 1.8 min on 16 vCPUs (Intel Xeon).", "Together these used 2.6 vCPU-hours."]}}